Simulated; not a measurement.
{"formula": "Y4Pd3Ag", "space_group": "Pmm2", "property": "orbital make-up of the electronic states", "method": {"name": "r²SCAN, with Löwdin's projections of the states", "program": "our DFT code", "known_error": "In our tests on 61 crystals, our DFT code and VASP agreed within 0.05 eV on a centre and 1 point on a share nine times in ten, but another choice of orbitals often changes a share by 10 to 60% of itself, and typically moves a centre by 0.1 eV, or by 0.3 for an early metal's d and 0.7 for a metal's p."}, "notes": ["Our DFT code projects the states on free atoms' orbitals, made orthogonal by Löwdin's method, and our own script averages over energy, so counts and shares are approximate.", "A shell's centre is the mean energy of the middle 80% of its filled states, over all its element's atoms, and its marks are the means around their 10% and 90% points. Its count includes its share of the bonds, so a formally empty shell has one too.", "Energies are from the Fermi level, and states are counted down to −12 eV, or −17 for Y 4d. A shell may have gaps between its marks, so its centre is a mean and needn't be a level. Weight in a distant band can pull a mark far out, and the centre too.", "Densities of states are of both spins, and are converged to about 5%, except beside narrow peaks and in dips. Those at the Fermi level are averaged over about 0.1 eV, so beside a steep edge they take in its tail.", "The rest of the states lies in shells that aren't named, such as most elements' outer s, or in no orbital, as between the atoms. Most metals' empty p shells aren't projected on, so their neighbours' counts and shares take in part of that weight.", "The d shell of Y is wide enough to take in part of the neighbours' states, so its weight in the filled states and at the Fermi level can be too high."], "structure": {"cell": {"a": 3.736, "b": 4.637, "c": 10.562}, "sites": [["Y", "1a", 0, 0, 0], ["Y", "1b", 0, 0.5, 0.285], ["Y", "1c", 0.5, 0, 0.5035], ["Y", "1d", 0.5, 0.5, 0.7696], ["Pd", "1a", 0, 0, 0.725], ["Pd", "1b", 0, 0.5, 0.5546], ["Pd", "1c", 0.5, 0, 0.2231], ["Ag", "1d", 0.5, 0.5, 0.0584]], "relaxed_in": "r²SCAN", "starting_structure": "a calculated one from the Alexandria database"}, "values": {"filled_shells": {"Y 4d": {"electrons_per_atom": 1.9, "centre_eV": -2.07, "lower_mark_eV": -4.4, "upper_mark_eV": -0.2}, "Pd 4d": {"electrons_per_atom": 9.3, "centre_eV": -3.36, "lower_mark_eV": -4.2, "upper_mark_eV": -2.5}, "Ag 4d": {"electrons_per_atom": 9.7, "centre_eV": -5.62, "lower_mark_eV": -5.8, "upper_mark_eV": -4.9}}, "states_at_the_fermi_level_per_eV_per_atom": 0.65, "mean_states_per_eV_per_atom_in_ranges_from_the_fermi_level": {"−1.5 to 0 eV": 0.43, "−0.3 to 0 eV": 0.67, "0 to 0.3 eV": 0.59, "0 to 1.5 eV": 0.81}, "shares_at_the_fermi_level_percent": {"Y 4d": 66, "Pd 4d": 6, "Ag 4d": 1, "the rest": 27}, "states_at_the_fermi_level_per_eV_per_atom_of_its_element": {"Y 4d": 0.86, "Pd 4d": 0.1, "Ag 4d": 0.039}}, "ground_state": {"method": "r²SCAN", "program": "our DFT code", "energy_above_hull_meV_per_atom": 6, "magnetic_order": "none"}, "notes_on_the_results": {"notes": ["Within 1.5 eV of the Fermi level the density of states, per eV and atom and averaged over about 0.1 eV, is highest (1.06) at +1.10 eV. Within 1.5 eV of the Fermi level it is lowest (0.16) at −1.25 eV."]}, "run_times": {"this_property": ["Our DFT code, r²SCAN single point with density of states (8 atoms, 320 k-points, 1,764-point k-mesh for the density of states): 50 s on 16 vCPUs (AMD EPYC)."]}}